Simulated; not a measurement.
{"title": "Ligand exchange on a hydrogen-ended face, on Si(100)-(2×1), with one H on each dimer atom: In(acac)₃ binds at Si–H and loses acac as Hacac", "sort": "ligand exchange on a hydrogen-ended face", "process": "Steps of this sort occur in a precursor's half-cycle of atomic layer deposition. These molecules and this surface are one of many combinations that were calculated for comparison, and need not be a working process.", "equation": "Si–H* + In(acac)₃ → Si–In(acac)₂* + Hacac", "notation": "A star marks what is bound to the surface. acac is acetylacetonato.", "surface": "Si(100)-(2×1), with one H on each dimer atom", "molecules": ["In(acac)₃, tris(acetylacetonato)indium", "Hacac, acetylacetone (enol)"], "series": [{"series": "on several surfaces: In(acac)₃ binds at X–H and loses acac as Hacac", "what_changes": "the surface", "here": "Si(100)-(2×1), with one H on each dimer atom"}, {"series": "on Si(100)-(2×1), with one H on each dimer atom: M(acac)₃ binds at Si–H and loses acac as Hacac", "what_changes": "the central atom M", "here": "In"}, {"series": "on Si(100)-(2×1), with one H on each dimer atom: InL₃ binds at Si–H and loses L as HL", "what_changes": "the ligand L", "here": "acac"}], "method": {"slab": "The slab was cut from the bulk crystal, with 7 atomic layers and an H-capped back. The lowest 2 layers and their H are held. The cell has r²SCAN+rVV10's own lattice constants. This is the flat monohydride, whereas a wafer that was last cleaned in HF is rougher and richer in H. For this record DFT relaxed all but the 32 held atoms of the slab's 80 (Si₅₆H₂₄), in a periodic cell of 10.87 by 10.87 Å at 90° (1.18 nm²) that is 30 Å high. Any DFT that went into making the slab beforehand, as for its lattice constants, was done in our DFT code, another plane-wave PAW code.", "dft": "Plane-wave PAW DFT in VASP 6.6.1, with a cutoff of 500 eV, a 2×2 mesh of k-points shifted from Γ by 0.5 and 0.5 of a step, Gaussian smearing of 0.01 eV and a dipole correction. Each gas is one molecule in a box, at the same cutoff. The PAW datasets are VASP's C_GW_new, H_GW, In_d, O_GW_new and Si, whose projectors are applied in real space on slabs. Structures were converged on r²SCAN+rVV10's own forces, to 0.03 eV/Å unless a doubt says otherwise, by our optimiser, in which a learned potential only chooses the next point. Each energy is then a single point from a fresh start, with its total moment held at a whole number. Where a closed shell on a slab had orbitals that polarise easily, or a narrow gap, a start with opposed moments was tried too, and a triplet if that won, if the gap was narrow or, in r²SCAN+rVV10, if one atom had filled and empty levels close together. A molecule with a small gap was tried at other total moments. Other methods began from r²SCAN+rVV10's moments, and on a slab kept an open shell's total. The lowest state is given, and that search can miss a lower one. The values in HSE06-D3(BJ), rev-vdW-DF2 and RPBE are such single points on r²SCAN+rVV10's structures, and not those methods' own minima or saddles. RPBE has no dispersion term, so can put a state that dispersion binds, as it does a large adsorbed molecule, far too high. Short launches in RPBE start each run, seed its spins, and print the charges of r²SCAN+rVV10's orbitals, which they then hold still. Their energies and forces, of which VASP can warn, aren't used.", "search": "Paths were searched with the potential PET-MAD (PET-MAD-S 1.6, learned from r²SCAN without spin), with D3(BJ) added. From 2 choices of reacting atoms it relaxed 224 poses with the bonds half made, tried to climb from 32 of them to saddles, and drove the bonds from 20 other starts, and found 21 paths, repeats included. A second learned potential made 161 further searches for saddles and relaxed 200 poses of the adsorbed gas. 9 of the lowest paths were then tried in DFT. The record gives one that runs downhill from the gas if there is one, and otherwise the lowest, preferring those without side reactions. Each saddle has a negative curvature in DFT, and was followed down on both sides. A lower path, or another reaction altogether, may exist. Any barrier between the gas and the path's start wasn't searched for in DFT.", "clusters": "A value “on a cluster” is the slab's in HSE06-D3(BJ), plus the named method's less HSE06-D3(BJ)'s on C15H31InO6Si4, which is cut from each structure around the reacting atoms, with H on its 8 cut bonds. A gas is its own cluster. Those runs are PySCF's, all-electron and scalar-relativistic (X2C), with density fitting and no counterpoise correction. The functionals are in x2c-TZVPPall with added diffuse functions, and the VV10 and rVV10 terms are evaluated on densities that were converged without them. Whatever the cluster leaves out, such as most of a molecule's binding by dispersion, stays the hybrid's. As a test of the cut, the change from r²SCAN+rVV10 to HSE06-D3(BJ) in the barrier differs by 0.01 eV between cluster and slab, or 1% of that value. In six other cases, ωB97M-V's values on a cluster lay a mean 0.07 eV (6%) from its values on the whole slab in our DFT code, mostly binding more, and 0.19 eV (25%) for one adsorption.", "zero_point_terms": "They are harmonic, from the vibrations of 15 atoms at and around the reacting bonds, with all the others held. Each is for r²SCAN+rVV10's own states, and needn't suit a method whose value is between others. None is given for a value whose free molecule isn't wholly among those atoms. DFT's are from central differences of 0.03 Å, which soften the turning of an X–H, so that a free H₂'s or HF's reads up to about 200i cm⁻¹. "}, "known_errors": ["This sort of step hasn't been checked against measurements. Where 17 of our saddles' energies from the gas were set against experiments, mostly for small molecules on silicon and metals, r²SCAN+rVV10 was off by 0.38 eV on average (70% of their mean size), and too low in 16. On the same structures the error was 0.30 eV (55%) in rev-vdW-DF2, 0.28 eV (51%) in RPBE. These checks, and any counts of repeated searches, are from calculations in our DFT code, another code. On our DFT code's structures for 81 cases, VASP's barriers and energies differed from that code's by a mean 0.016 eV in r²SCAN+rVV10 (1.4% of their mean size), by 0.009 eV or less in HSE06-D3(BJ) and RPBE (under 1%), and by 0.031 eV in rev-vdW-DF2 (3%). In the 38 quickest of 64 cases that were repeated whole, r²SCAN+rVV10's values differed by a median 0.013 eV (1%). But three of those searches ended with another path or site, and had values up to fourfold, or 1.5 eV, apart.", "In 97 random steps of this kind, searched with one potential, a second search with twice the tries found a path more than 0.1 eV lower, or one with no barrier, in 16, where barriers averaged 0.9 eV. Three slower ones hadn't ended, and neither search can find a mechanism that wasn't among its routes.", "In our DFT code, a finer k-mesh moved barriers and reaction energies by under 0.01 eV on average (under 1%), and by 0.17 eV at most.", "Energies are electronic ones, extrapolated to no smearing, with no zero-point, thermal or entropy terms and no spin–orbit coupling. They hold for this slab and coverage, and the slab's size wasn't varied for this case."], "doubts": ["Some of these results are doubtful; see the notes after them."], "reacting_bonds": {"site_and_mechanism": "at a SiH bonded to three Si, with that group's own hydrogen", "bonds_to_form": ["H79–O98", "In81–Si55"], "bonds_to_break": ["Si55–H79"], "bonds_free_to_break_or_stay": ["In81–O98", "In81–O102"]}, "outcome": "One saddle was found on the path.", "values": [{"quantity": "barrier", "definition": "The energy of the saddle less that of the adsorbed complex. The path itself starts 0.14 eV above the latter, and no barrier between those two was calculated.", "eV": {"r²SCAN+rVV10": 1.68, "HSE06-D3(BJ)": 1.76, "rev-vdW-DF2": 1.55, "RPBE": 2.33, "ωB97M-V on a cluster": 1.93}, "agreement": "The slab's 3 methods with dispersion span 0.21 eV, or 12% of r²SCAN+rVV10's value.", "zero_point_term_to_add_eV": {"r²SCAN+rVV10": -0.09}}, {"quantity": "saddle's energy from the gas", "definition": "The energy of the saddle less that of the reactants apart. It's negative where the saddle lies below the gas's level.", "eV": {"r²SCAN+rVV10": 0.9, "HSE06-D3(BJ)": 0.81, "rev-vdW-DF2": 0.76, "RPBE": 2.95, "ωB97M-V on a cluster": 1.02}, "agreement": "The slab's 3 methods with dispersion agree on the sign, and span 0.14 eV, or 16% of r²SCAN+rVV10's value. RPBE, without dispersion, has the same sign as r²SCAN+rVV10."}, {"quantity": "reverse barrier", "definition": "The energy of the saddle less that of the path's end.", "eV": {"r²SCAN+rVV10": 1.52, "HSE06-D3(BJ)": 1.64, "rev-vdW-DF2": 1.46, "RPBE": 1.67, "ωB97M-V on a cluster": 1.73}, "agreement": "The slab's 3 methods with dispersion span 0.18 eV, or 12% of r²SCAN+rVV10's value.", "zero_point_term_to_add_eV": {"r²SCAN+rVV10": -0.19}}, {"quantity": "largest rise", "definition": "Each method's own largest rise from one state to a later one, between the reactants and the products, among the states that it calculated. In r²SCAN+rVV10 it's from the adsorbed complex to the saddle.", "eV": {"r²SCAN+rVV10": 1.68, "HSE06-D3(BJ)": 1.76, "rev-vdW-DF2": 1.55, "RPBE": 2.95, "ωB97M-V on a cluster": 1.93}, "agreement": "The slab's 3 methods with dispersion span 0.21 eV, or 12% of r²SCAN+rVV10's value.", "zero_point_term_to_add_eV": {"r²SCAN+rVV10": -0.09}}, {"quantity": "adsorption energy", "definition": "The energy of the adsorbed complex less that of the reactants apart. It's negative where the gas binds, before it reacts. Only places near the reacting sites were searched.", "eV": {"r²SCAN+rVV10": -0.78, "HSE06-D3(BJ)": -0.94, "rev-vdW-DF2": -0.79, "RPBE": 0.61, "ωB97M-V on a cluster": -0.92}, "agreement": "The slab's 3 methods with dispersion agree on the sign, and span 0.16 eV, or 21% of r²SCAN+rVV10's value. RPBE, without dispersion, has the opposite sign to r²SCAN+rVV10."}, {"quantity": "reaction energy", "definition": "The energy of the products apart less that of the reactants apart. It's negative where the step releases energy. The surface after was relaxed from this path's end, and may not be in its lowest form.", "eV": {"r²SCAN+rVV10": -0.15, "HSE06-D3(BJ)": -0.55, "rev-vdW-DF2": -0.36, "RPBE": 0.31, "ωB97M-V on a cluster": -0.29}, "agreement": "The slab's 3 methods with dispersion agree on the sign, and span 0.40 eV, or 267% of r²SCAN+rVV10's value. RPBE, without dispersion, has the opposite sign to r²SCAN+rVV10."}, {"quantity": "reaction energy before anything leaves", "definition": "The energy of the path's end less that of the reactants apart.", "eV": {"r²SCAN+rVV10": -0.62, "HSE06-D3(BJ)": -0.83, "rev-vdW-DF2": -0.7, "RPBE": 1.28, "ωB97M-V on a cluster": -0.72}, "agreement": "The slab's 3 methods with dispersion agree on the sign, and span 0.21 eV, or 34% of r²SCAN+rVV10's value. RPBE, without dispersion, has the opposite sign to r²SCAN+rVV10."}, {"quantity": "desorption energy of what leaves", "definition": "The energy of the products apart less that of the path's end. It includes the surface's relaxation afterwards, and no barrier to it was searched for.", "eV": {"r²SCAN+rVV10": 0.48, "HSE06-D3(BJ)": 0.27, "rev-vdW-DF2": 0.33, "RPBE": -0.97, "ωB97M-V on a cluster": 0.43}, "agreement": "The slab's 3 methods with dispersion agree on the sign, and span 0.21 eV, or 44% of r²SCAN+rVV10's value. RPBE, without dispersion, has the opposite sign to r²SCAN+rVV10."}], "rate_constants": {"about": "log₁₀ of rates in s⁻¹ over one saddle at one site, by harmonic transition-state theory. Each takes its method's energies, and r²SCAN+rVV10's quantum vibrations of the atoms that the zero-point terms cover, with those under 50 cm⁻¹ raised to that. The spread is that of the methods with dispersion. It isn't the whole error, since tunnelling, other paths, anharmonic motion and the other atoms' entropy are left out. None is given where a barrier is too low for the theory, or from a molecule that the method binds by under 3kT. They haven't been checked against measurements, and aren't rates of growth or etching.", "tables": [{"of": "From the adsorbed complex over the saddle. The molecule can desorb instead, so this doesn't rank gases by how readily they react.", "rates": [{"celsius": 100, "log10_per_second": {"r²SCAN+rVV10": -8.7, "HSE06-D3(BJ)": -9.8, "rev-vdW-DF2": -7.0, "RPBE": null, "ωB97M-V on a cluster": -12.2}, "spread_in_decades": 5.2}, {"celsius": 200, "log10_per_second": {"r²SCAN+rVV10": -4.2, "HSE06-D3(BJ)": -5.0, "rev-vdW-DF2": -2.8, "RPBE": null, "ωB97M-V on a cluster": -6.9}, "spread_in_decades": 4.1}, {"celsius": 300, "log10_per_second": {"r²SCAN+rVV10": -1.2, "HSE06-D3(BJ)": -1.8, "rev-vdW-DF2": 0.0, "RPBE": null, "ωB97M-V on a cluster": -3.4}, "spread_in_decades": 3.4}, {"celsius": 400, "log10_per_second": {"r²SCAN+rVV10": 1.0, "HSE06-D3(BJ)": 0.4, "rev-vdW-DF2": 1.9, "RPBE": null, "ωB97M-V on a cluster": -1.0}, "spread_in_decades": 2.9}]}, {"of": "Backwards from the path's end over the saddle. The molecule can desorb instead, so this doesn't rank gases by how readily they react.", "rates": [{"celsius": 100, "log10_per_second": {"r²SCAN+rVV10": -5.2, "HSE06-D3(BJ)": -6.8, "rev-vdW-DF2": -4.4, "RPBE": null, "ωB97M-V on a cluster": -8.1}, "spread_in_decades": 3.7}, {"celsius": 200, "log10_per_second": {"r²SCAN+rVV10": -1.4, "HSE06-D3(BJ)": -2.6, "rev-vdW-DF2": -0.7, "RPBE": null, "ωB97M-V on a cluster": -3.6}, "spread_in_decades": 2.9}, {"celsius": 300, "log10_per_second": {"r²SCAN+rVV10": 1.2, "HSE06-D3(BJ)": 0.2, "rev-vdW-DF2": 1.7, "RPBE": null, "ωB97M-V on a cluster": -0.7}, "spread_in_decades": 2.4}, {"celsius": 400, "log10_per_second": {"r²SCAN+rVV10": 3.0, "HSE06-D3(BJ)": 2.1, "rev-vdW-DF2": 3.4, "RPBE": null, "ωB97M-V on a cluster": 1.4}, "spread_in_decades": 2.0}]}]}, "notes": ["A separate search over sites and conformers found no product of this equation alone that lies more than 0.05 eV below this path's.", "HSE06-D3(BJ)'s exact exchange is on VASP's coarser grid (PRECFOCK = Fast). "], "states": {"about": "All of these are r²SCAN+rVV10's, unless a key names another method. An atom's number is its place in the cell, and a bonded neighbour is any atom within about 1.3 times the sum of the covalent radii, which at a saddle can be a mere contact. Energies count from the surface before the step, with any arriving gas far away. An imaginary wavenumber is from DFT's curvature along a direction that the optimiser's model gave, so its size is roughly a lower limit. Stiff vibrations are the harmonic ones above 1300 cm⁻¹, of the atoms around the reacting bonds alone. A slab's gap and edges are those of the whole thin slab at its k-points, surface states and underside included, so they aren't the material's own. Those points omit Γ, so they can overstate even the slab's gap, and serve only to compare states. Where a molecule has no bound empty level, its LUMO is a state of its box. The dipole is the whole cell's, and is positive where its positive end is on top. Bader's charges are left out where their basins were doubtful, and on a slab with covalent bonds between like atoms, where their signs can mislead. Hirshfeld's are on another scale, and are usually several times smaller. ", "in_order": [{"state": "the surface before the step", "is": "a minimum", "lengths_Å": {"Si55–H79": 1.49}, "stiff_vibrations_per_cm": [2152, 2159], "bonded_neighbours_Å": {"Si55": "H79 1.49, Si47 2.35, Si42 2.36, Si54 2.41", "H79": "Si55 1.49"}, "hirshfeld_charges_e": {"Si55": 0.07, "H79": -0.07}, "gap_eV": {"r²SCAN+rVV10": 1.69, "HSE06-D3(BJ)": 2.12}, "band_edges_from_the_vacuum_eV": {"r²SCAN+rVV10": {"highest_filled": -5.26, "lowest_empty": -3.56}, "HSE06-D3(BJ)": {"highest_filled": -5.5, "lowest_empty": -3.38}}, "dipole_e_Å": 0.04}, {"state": "the arriving gas", "is": "a molecule of InC₁₅H₂₁O₆", "lengths_Å": {"In81–O98": 2.15, "In81–O102": 2.14}, "stiff_vibrations_per_cm": [1426, 1568], "bonded_neighbours_Å": {"In81": "O116 2.14, O112 2.14, O102 2.14, O98 2.15, O88 2.15, O84 2.15", "O98": "C97 1.27, In81 2.15", "O102": "C100 1.27, In81 2.14"}, "hirshfeld_charges_e": {"In81": 0.65, "O98": -0.23, "O102": -0.23}, "homo_lumo_gap_eV": {"r²SCAN+rVV10": 3.77, "HSE06-D3(BJ)": 4.59}}, {"state": "the adsorbed complex", "is": "a minimum off the path, the lowest that was found with the gas whole, which may lie at another site", "energy_eV": -0.78, "lengths_Å": {"In81–O98": 2.16, "In81–O102": 2.14, "C97–H74": 2.63, "O98–H79": 2.64}, "stiff_vibrations_per_cm": [1409, 1550, 2162, 2188], "bonded_neighbours_Å": {"H74": "Si50 1.49", "H79": "Si55 1.49", "In81": "O116 2.14, O112 2.14, O102 2.14, O84 2.15, O98 2.16, O88 2.16", "C97": "O98 1.28, C99 1.40, C96 1.50", "O98": "C97 1.28, In81 2.16", "O102": "C100 1.28, In81 2.14"}, "hirshfeld_charges_e": {"H74": -0.07, "H79": -0.06, "In81": 0.65, "C97": 0.13, "O98": -0.22, "O102": -0.23}, "gap_eV": {"r²SCAN+rVV10": 1.69, "HSE06-D3(BJ)": 2.12}, "dipole_e_Å": 0.19}, {"state": "the path's start", "is": "a minimum", "energy_eV": -0.64, "lengths_Å": {"H79–O98": 4.39, "In81–Si55": 5.73, "Si55–H79": 1.49, "In81–O98": 2.14, "In81–O102": 2.14}}, {"state": "the saddle", "is": "a saddle", "energy_eV": 0.9, "lengths_Å": {"H79–O98": 1.45, "In81–Si55": 2.91, "Si55–H79": 1.71, "In81–O98": 3.14, "In81–O102": 2.17}, "angles_deg": {"Si55–H79–O98": 144, "In81–O98–H79": 38, "H79–Si55–In81": 48, "O98–In81–Si55": 59, "O102–In81–Si55": 91}, "imaginary_wavenumber_per_cm": 1000, "stiff_vibrations_per_cm": [1427, 1535, 2188], "bonded_neighbours_Å": {"Si55": "H79 1.71, Si42 2.37, Si47 2.38, Si54 2.42, In81 2.91", "H79": "Si55 1.71, In81 2.19", "In81": "O112 2.14, O84 2.17, O102 2.17, O88 2.17, O116 2.20, H79 2.19, Si55 2.91", "O98": "C97 1.27", "O102": "C100 1.28, In81 2.17"}, "hirshfeld_charges_e": {"Si55": 0.02, "H79": 0.0, "In81": 0.6, "O98": -0.18, "O102": -0.23}, "gap_eV": {"r²SCAN+rVV10": 1.68, "HSE06-D3(BJ)": 2.11}, "dipole_e_Å": 0.75}, {"state": "the path's end", "is": "a minimum", "energy_eV": -0.62, "lengths_Å": {"H79–O98": 1.01, "In81–Si55": 2.59, "Si55–H79": 4.1, "In81–O98": 3.93, "In81–O102": 2.37}, "stiff_vibrations_per_cm": [1342, 1507, 1544, 2141, 2953], "bonded_neighbours_Å": {"Si55": "Si42 2.37, Si47 2.37, Si54 2.41, In81 2.59", "H79": "O98 1.01", "In81": "O112 2.20, O116 2.20, O88 2.22, O84 2.22, O102 2.37, Si55 2.59", "O98": "H79 1.01, C97 1.31", "O102": "C100 1.27, In81 2.37"}, "hirshfeld_charges_e": {"Si55": -0.03, "H79": 0.12, "In81": 0.51, "O98": -0.13, "O102": -0.19}, "gap_eV": {"r²SCAN+rVV10": 1.7, "HSE06-D3(BJ)": 2.13}, "dipole_e_Å": 0.91}, {"state": "the surface after the step", "is": "a minimum", "lengths_Å": {"In81–Si55": 2.55}, "stiff_vibrations_per_cm": [2150], "bonded_neighbours_Å": {"Si55": "Si42 2.35, Si47 2.36, Si54 2.41, In81 2.55", "In81": "O88 2.13, O116 2.14, O112 2.20, O84 2.21, Si55 2.55"}, "hirshfeld_charges_e": {"Si55": -0.03, "In81": 0.51}, "gap_eV": {"r²SCAN+rVV10": 1.7, "HSE06-D3(BJ)": 2.13}, "band_edges_from_the_vacuum_eV": {"r²SCAN+rVV10": {"highest_filled": -4.58, "lowest_empty": -2.88}, "HSE06-D3(BJ)": {"highest_filled": -4.83, "lowest_empty": -2.7}}, "dipole_e_Å": 0.48}, {"state": "the leaving gas", "is": "a molecule of C₅H₈O₂", "lengths_Å": {"H79–O98": 1.04}, "stiff_vibrations_per_cm": [1329, 1545, 1633, 2497], "bonded_neighbours_Å": {"H79": "O98 1.04", "O98": "H79 1.04, C97 1.31", "O102": "C100 1.26"}, "hirshfeld_charges_e": {"H79": 0.11, "O98": -0.17, "O102": -0.23}, "homo_lumo_gap_eV": {"r²SCAN+rVV10": 4.01, "HSE06-D3(BJ)": 4.87}}]}, "structures": {"about": "Positions in Å of the reacting groups and the atoms that hold them, with the vacuum along +z. The slab is periodic in its plane, so two bonded atoms may be printed a cell apart. The minima and saddles are r²SCAN+rVV10's.", "the path's start": "Si42 6.87 9.44 13.72; Si47 9.60 12.16 13.71; Si54 10.36 8.68 14.93; Si55 8.66 10.38 14.93; H79 8.29 10.79 16.31; In81 9.41 12.87 20.03; C82 12.86 13.81 22.61; C83 11.57 13.17 22.19; O84 10.98 13.75 21.22; C85 11.11 12.03 22.88; C86 9.89 11.37 22.66; C87 9.52 10.22 23.55; O88 9.03 11.66 21.77; H89 13.30 13.32 23.49; H90 12.68 14.86 22.83; H91 13.57 13.76 21.78; H92 11.73 11.66 23.68; H93 9.32 9.34 22.93; H94 10.29 9.99 24.29; H95 8.58 10.46 24.07; C96 10.63 16.29 17.57; C97 9.78 15.50 18.53; O98 9.95 14.23 18.48; C99 8.91 16.17 19.39; C100 8.05 15.59 20.33; C101 7.11 16.47 21.10; O102 7.97 14.35 20.60; H103 10.54 15.86 16.57; H104 10.36 17.34 17.54; H105 11.68 16.19 17.87; H106 8.87 17.25 19.30; H107 6.08 16.21 20.83; H108 7.22 16.26 22.17; H109 7.27 17.53 20.91; C110 6.77 9.67 18.67; C111 8.06 10.40 18.92; O112 7.94 11.66 19.05; C113 9.26 9.67 18.96; C114 10.55 10.20 19.10; C115 11.74 9.29 19.01; O116 10.83 11.43 19.29; H117 6.92 8.60 18.47; H118 6.13 9.79 19.55; H119 6.25 10.13 17.83; H120 9.19 8.60 18.80; H121 11.46 8.23 18.96; H122 12.38 9.45 19.88; H123 12.33 9.55 18.13", "the saddle": "Si42 6.86 9.45 13.75; Si47 9.61 12.13 13.74; Si54 10.39 8.65 14.94; Si55 8.66 10.35 15.00; H79 8.30 11.52 16.19; In81 8.27 10.13 17.88; C82 12.08 11.91 19.15; C83 10.65 11.48 19.28; O84 10.01 11.39 18.18; C85 10.13 11.22 20.56; C86 8.84 10.77 20.85; C87 8.42 10.62 22.29; O88 7.94 10.46 20.00; H89 12.54 12.16 20.11; H90 12.15 12.77 18.47; H91 12.64 11.10 18.68; H92 10.79 11.41 21.40; H93 8.20 9.57 22.49; H94 9.18 10.97 22.99; H95 7.50 11.18 22.45; C96 9.07 14.64 17.93; C97 8.11 13.54 17.57; O98 8.32 12.94 16.47; C99 7.04 13.29 18.46; C100 6.13 12.24 18.35; C101 4.78 12.34 18.98; O102 6.36 11.15 17.72; H103 9.53 15.06 17.03; H104 8.61 15.43 18.52; H105 9.87 14.18 18.52; H106 6.85 14.05 19.21; H107 4.03 12.26 18.19; H108 4.62 11.49 19.66; H109 4.63 13.28 19.52; C110 5.92 6.55 18.94; C111 7.14 7.41 18.78; O112 7.00 8.41 18.00; C113 8.32 7.05 19.43; C114 9.57 7.63 19.19; C115 10.80 7.01 19.79; O116 9.78 8.65 18.46; H117 5.79 5.96 18.02; H118 6.00 5.86 19.78; H119 5.03 7.17 19.04; H120 8.28 6.20 20.10; H121 10.58 6.16 20.44; H122 11.35 7.77 20.36; H123 11.46 6.69 18.98", "the path's end": "Si42 6.89 9.44 13.76; Si47 9.58 12.13 13.78; Si54 10.38 8.64 14.93; Si55 8.67 10.34 15.04; H79 8.70 13.71 17.36; In81 8.37 10.65 17.59; C82 12.47 12.01 18.92; C83 10.98 11.80 19.00; O84 10.41 11.47 17.92; C85 10.34 12.01 20.23; C86 8.96 11.90 20.46; C87 8.41 12.24 21.82; O88 8.10 11.53 19.61; H89 12.90 12.32 19.87; H90 12.68 12.77 18.16; H91 12.94 11.09 18.58; H92 10.96 12.31 21.07; H93 7.85 11.38 22.21; H94 9.18 12.53 22.53; H95 7.70 13.06 21.71; C96 8.93 16.26 19.28; C97 8.37 15.07 18.60; O98 9.20 14.49 17.76; C99 7.10 14.58 18.82; C100 6.67 13.37 18.21; C101 5.37 12.76 18.64; O102 7.38 12.80 17.34; H103 9.24 17.00 18.54; H104 8.20 16.70 19.95; H105 9.82 15.96 19.84; H106 6.46 15.09 19.53; H107 4.60 13.52 18.76; H108 5.05 12.00 17.93; H109 5.54 12.28 19.62; C110 4.65 8.93 19.37; C111 6.12 9.12 19.11; O112 6.40 9.79 18.07; C113 7.05 8.58 20.01; C114 8.44 8.60 19.87; C115 9.31 8.15 21.02; O116 9.08 8.98 18.84; H117 4.19 8.50 18.47; H118 4.45 8.30 20.23; H119 4.19 9.91 19.52; H120 6.65 8.12 20.92; H121 8.76 7.58 21.77; H122 9.72 9.05 21.49; H123 10.15 7.57 20.65"}, "notes_on_the_results": {"doubts": ["In the saddle the molecule comes within 2.3 Å of its periodic image, so the values are those of a crowded layer."]}, "run_times": ["search for the step's paths with the learned potential PET-MAD and D3(BJ) (123 atoms): 6,399 s on 16 vCPUs (AMD EPYC).", "first guesses at the step's saddles with the learned potential PET-MAD and D3(BJ) (123 atoms): 809 s on 16 vCPUs (AMD EPYC).", "searches for saddles and their ends with a learned potential, and not DFT, 3 runs (123 atoms): 67 to 182 s each on one shared H100.", "relaxations with a learned potential, and not DFT, 2 runs (108 to 123 atoms): 53 to 63 s each on one shared H100.", "checks of the proposed structures with the learned potential PET-MAD and D3(BJ), 2 runs (123 atoms): 89 to 362 s each on 8 vCPUs (AMD EPYC, Intel Xeon).", "search for the lowest product with the learned potential PET-MAD and D3(BJ) (123 atoms): 404 s on 16 vCPUs (Intel Xeon).", "single points of a molecule or a capped cluster in HSE06-D3(BJ), ωB97M-V, r²SCAN+rVV10, in a triple-zeta basis, in PySCF, 2 runs (14 to 15 atoms): 55 to 71 s each on 8 vCPUs (AMD EPYC).", "single points of a molecule or a capped cluster in HSE06-D3(BJ), ωB97M-V, r²SCAN+rVV10, in a triple-zeta basis, in PySCF, 2 runs (42 to 43 atoms): 491 to 495 s each on 32 vCPUs (AMD EPYC, Intel Xeon).", "single points of a molecule or a capped cluster in HSE06-D3(BJ), ωB97M-V, r²SCAN+rVV10, in a triple-zeta basis, in PySCF, in which at least one calculation stopped for want of memory, 3 runs (57 atoms): 368 to 454 s each on 32 vCPUs (AMD EPYC, Intel Xeon).", "single points of a molecule or a capped cluster in HSE06-D3(BJ), ωB97M-V, r²SCAN+rVV10, in a triple-zeta basis, in PySCF, 3 runs (57 atoms): 811 to 833 s each on 60 vCPUs (AMD EPYC, Intel Xeon)."]}